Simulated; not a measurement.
{"formula": "Y6Mg5Sn", "space_group": "Cmmm", "property": "Mössbauer parameters", "of": {"nucleus": "119Sn"}, "method": {"name": "r²SCAN", "program": "dft", "known_error": "In our tests its isomer shifts missed 27 measured ones by 0.12 mm/s on average, and its splittings were typically a quarter off, and too large for tin(II)."}, "notes": ["The parameters are for atoms at rest. Velocities are for the γ ray of 23.87 keV. The splitting has the sign of eQVzz, for the excited level's tabulated quadrupole moment Q of −132 mb (Stone, IAEA, INDC(NDS)-0833, 2021).", "The isomer shift is against CaSnO₃ or SnO₂, from the density at the nucleus by a straight line that is fitted to the measured shifts of 27 sites. How well it ranks similar crystals hasn't been tested.", "Spin–orbit coupling is left out, which can move the gradients at and beside Sn. In our tests it moved some heavy elements' by next to nothing, and Bi's in Bi₂Se₃ by over half."], "structure": {"cell": {"a": 5.368, "b": 16.14, "c": 7.534}, "sites": [["Y", "4k", 0, 0, 0.2525], ["Y", "8n", 0, 0.3339, 0.2493], ["Mg", "2b", 0.5, 0, 0], ["Mg", "4i", 0, 0.166, 0], ["Mg", "4j", 0, 0.173, 0.5], ["Sn", "2c", 0.5, 0, 0.5]], "relaxed_in": "r²SCAN", "starting_structure": "a calculated one from the Alexandria database"}, "values": {"sites": {"Sn": {"isomer_shift_mm_per_s": 1.81, "quadrupole_splitting_mm_per_s": -0.01, "Vzz_1e21_V_per_m2": 0.085, "asymmetry": 0.38, "Vzz_axis": "along c"}}}, "ground_state": {"method": "r²SCAN", "program": "dft", "energy_above_hull_meV_per_atom": 25, "magnetic_order": "none"}, "notes_on_the_results": {"notes": ["By Löwdin's projections, Sn's valence shell holds 1.42 s and 3.47 p electrons, of which the p orbital along the axis of Vzz holds 1.16 electrons, and the two across it 1.16 each on average. These counts move charge from anions to cations, so they compare only between sites with like neighbours, and to about 0.03 electron. In our tests an imbalance of under 0.2 electron followed the gradient poorly. In a few test crystals an s electron was worth about +3.6 mm/s of shift, and a p electron −0.4."]}, "run_times": {"this_property": ["r²SCAN single point with electric field gradients, 2 runs (12 atoms): 9 s (270 k-points) and 18 s (576 k-points) on 16 vCPUs (AMD EPYC).", "r²SCAN single point (12 atoms, 270 k-points): 11 s on 16 vCPUs (AMD EPYC).", "Together these used 10 vCPU-minutes."]}}